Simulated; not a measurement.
{"formula": "SrCaSe2", "space_group": "R-3m", "property": "electronic permittivity and Born charges", "method": {"name": "HSE06 perturbation theory, with the ions held, on the structure from r²SCAN+rVV10", "program": "dft", "known_error": "In our tests of HSE06 on 19 crystals without moments, the electronic permittivity was typically 2% from the measured one, and at worst 35% too low."}, "notes": ["The indices and the reflectance, at normal incidence, hold well below the gap and above the vibrations, and the polarisability is by Clausius and Mossotti's relation. A single permittivity is a mean over directions, and the single index and the reflectance follow from the mean electronic permittivity. The principal indices are listed lowest first, and the birefringence is their spread.", "Tensors have x along a and y in the plane of a and b, and a Born tensor is that of the atom at its site's listed position, with a row for each direction of the field.", "The structure's stability wasn't tested in HSE06.", "The remaining notes are on the crystal's structure and ground state.", "The gap in r²SCAN+rVV10 is typically 20 to 30% too narrow, by our tests."], "caution": "Some of these results are doubtful; see the notes after them.", "structure": {"cell": {"a": 4.295, "c": 21.062}, "sites": [["Sr", "3a", 0, 0, 0], ["Ca", "3b", 0, 0, 0.5], ["Se", "6c", 0, 0, 0.2456]], "relaxed_in": "r²SCAN+rVV10", "starting_structure": "a calculated one from the Alexandria database"}, "values": {"electronic_permittivity": 4.84, "refractive_index": 2.2, "principal_refractive_indices": [2.2, 2.2, 2.201], "birefringence": 0.001, "reflectance_below_the_gap": 0.141, "electronic_polarisability_Å3_per_formula_unit": 15.0, "electronic_permittivity_tensor": [[4.84, 0, 0], [0, 4.84, 0], [0, 0, 4.85]], "born_charges_e": [{"site": "Sr", "mean": 2.36, "tensor": [[2.31, 0, 0], [0, 2.31, 0], [0, 0, 2.45]]}, {"site": "Ca", "mean": 2.31, "tensor": [[2.36, 0, 0], [0, 2.36, 0], [0, 0, 2.21]]}, {"site": "Se", "mean": -2.33}]}, "ground_state": {"method": "r²SCAN+rVV10", "program": "dft", "energy_above_hull_meV_per_atom": 10, "magnetic_order": "none"}, "notes_on_the_results": {"notes": ["Those differ slightly, which adds to the error of any difference between the runs, and can by itself fail a check.", "The field's first k-mesh was too coarse, so HSE06's response is from a finer one."]}, "run_times": {"this_property": ["HSE06 single point (4 atoms, 25 k-points): 5 s on 16 vCPUs (AMD EPYC).", "HSE06 DFPT permittivity and Born charges with their ground state (4 atoms, 25 k-points): 84 s on 16 vCPUs (AMD EPYC).", "HSE06 DFPT permittivity and Born charges with their ground state (4 atoms, 108 k-points, further k-points of its own for the field's response): 43 s on 16 vCPUs (AMD EPYC).", "Together these used 35 vCPU-minutes."]}}